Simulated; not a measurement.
{"formula": "CaMg3GeN4", "space_group": "Cm", "property": "spin–orbit splittings at the band edges", "method": {"name": "r²SCAN with spin–orbit coupling", "program": "dft", "known_error": "In our tests on 11 semiconductors with no atom heavier than tellurium, r²SCAN's split-off energies were typically 5% under the measured ones (in Carrier and Wei, arXiv:cond-mat/0403409), while its gaps are usually too narrow, and its spin splittings have had only one test against measurement (Sakano et al., arXiv:1205.3005)."}, "notes": ["The bands, and so the gap, were made self-consistent with spin–orbit coupling, with no atom moved.", "Coordinates of k are in the reciprocal axes of the conventional cell.", "The remaining notes are on the crystal's structure and ground state.", "The gap in r²SCAN is typically 20 to 30% too narrow, by our tests."], "values": {"r²SCAN_gap_without_the_coupling_eV": 1.61, "r²SCAN_gap_with_the_coupling_eV": 1.61, "valence_top_at": "zone-boundary point k = (0, 0, 0.5)", "conduction_bottom_at": "Γ", "valence_spin_splitting_meV": 0, "valence_spin_splitting_coefficient_α_eV_Å": "under 0.05", "conduction_spin_splitting_meV": 0, "conduction_spin_splitting_coefficient_α_eV_Å": 0.05}, "structure": {"cell": {"a": 11.378, "b": 3.296, "c": 8.249, "beta": 131.99}, "sites": [["Ca", "2a", 0, 0, 0], ["Mg", "2a", 0.1413, 0, 0.7886], ["Mg", "2a", 0.3381, 0, 0.5367], ["Mg", "2a", 0.7895, 0, 0.152], ["Ge", "2a", 0.5856, 0, 0.3785], ["N", "2a", 0.1395, 0, 0.5378], ["N", "2a", 0.3815, 0, 0.1127], ["N", "2a", 0.5566, 0, 0.8377], ["N", "2a", 0.7257, 0, 0.333]], "relaxed_in": "r²SCAN", "starting_structure": "a calculated one, made by putting other elements into a structure from the Materials Project or the Crystallography Open Database and relaxing it with the learned potential PET-OMat"}, "ground_state": {"method": "r²SCAN", "program": "dft", "energy_above_hull_meV_per_atom": 47, "magnetic_order": "none"}, "notes_on_the_results": {"notes": ["Without the coupling, neither edge is a threefold level that lies clear of the other bands, so no split-off energy is given.", "Spins at the valence edge: the band's two branches lie within 1 meV of each other. Near the zone-boundary point k = (0, 0, 0.5) they have no splitting that is linear in k, or one with a coefficient under 0.05 eV Å. The fit gives about 0.005, which is too small to be resolved here.", "Spins at the conduction edge: the band's two branches lie within 1 meV of each other. Near Γ they part by 2αk, with a linear coefficient α of 0.05 eV Å along [0 1 0], under 0.05 along [1 0 1], and next to nothing at right angles to both. The spins mix Rashba's pattern with Dresselhaus's. Their component along any one axis makes up at most 88% of their squared length, with each direction of k weighted by its splitting squared. Rashba's pattern makes up 82% of the spins' squared length, with the same weights.", "The remaining notes are on the crystal's structure and ground state.", "The crystal lies 47 meV per atom above another structure of this formula, one built by analogy with a form of CaMg₃SiN₄, in space group I4_1/a."]}, "run_times": {"this_property": ["r²SCAN+SOC single point with band energies (9 atoms, 81 k-points, with a search for the band edges over many further k-points): 16 s on 16 vCPUs (AMD EPYC)."]}}